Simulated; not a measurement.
{"formula": "Ba2SeS", "space_group": "Pmmn", "property": "lattice thermal conductivity", "of": {"temperature_K": 300}, "method": {"name": "the phonons' Boltzmann equation with three-phonon, four-phonon and isotope scattering, and wave-like tunnelling between branches, on forces from r²SCAN+rVV10", "program": "The DFT code, phono3py 4.13 and FourPhonon 1.3, with our own scripts for the force constants", "known_error": "In our test of r²SCAN near 300 K on 44 crystals that are bonded in three dimensions, it lay typically 13% above single crystals' measured values and 50% above polycrystals', and one in ten was off by a factor of 2."}, "notes": ["Se and S are ordered here on sites with like surroundings, over which a real sample may mix them at random. The conductivity is the ordered model's. Scattering by disorder is left out, so the disordered alloy's may be several times lower, above all where it mixes unlike masses.", "The conductivity is a mean over directions, for the perfect lattice as it is at 0 K, whether or not that survives to this temperature.", "The force constants were fitted to the forces in 140 randomly displaced supercells, with Born charges found by perturbation theory with r²SCAN.", "The strongest bonds set the cubic forces' share, which says little of a loosely held atom.", "The carriers' medians are weighted by the heat that each mode carries, and that of the free path needn't be the product of the other two. These medians follow whichever modes still carry the heat, so more scattering can raise them.", "Branches are counted from the lowest at each wavevector.", "The phonons' mesh has 1,155 wavevectors, and a listed mode's share of the heat is that of all its equivalent wavevectors together. The modes nearest Γ also stand for the longer waves that the mesh misses, so their shares, and those of the lowest frequencies, depend on the mesh.", "Tunnelling between branches is in the conductivity, and is left out of the shares of the heat and of the medians.", "An element's sites are numbered in the order in which the structure lists them.", "Wavevectors q are in the reciprocal axes of the conventional cell.", "The remaining notes are on the crystal's structure and ground state.", "The gap in r²SCAN+rVV10 is typically 20 to 30% too narrow, by our tests."], "structure": {"origin_choice": 2, "cell": {"a": 4.592, "b": 6.507, "c": 9.196}, "sites": [["Ba", "2a", 0.25, 0.25, 0.1181], ["Ba", "2a", 0.25, 0.25, 0.632], ["Se", "2b", 0.25, 0.75, 0.6264], ["S", "2b", 0.25, 0.75, 0.1232]], "relaxed_in": "r²SCAN+rVV10", "starting_structure": "a calculated one from the Open Quantum Materials Database"}, "values": {"conductivity_W_per_m_K": 5.3, "conductivity_by_axis_W_per_m_K": {"a": 5.3, "b": 5.7, "c": 5.0}, "isotopically_pure_conductivity_W_per_m_K": 5.4, "conductivity_in_100_nm_grains_W_per_m_K": 3.2, "conductivity_by_axis_within_one_100_nm_grain_W_per_m_K": {"a": 3.3, "b": 3.4, "c": 3.0}, "frequency_below_which_heat_is_carried_in_100_nm_grains_cm-1": {"50%": 57, "90%": 100}, "percent_of_heat_by_the_lowest_three_branches_in_100_nm_grains": 54, "lattice_thermal_diffusivity_mm2_per_s": 4.6, "isochoric_heat_capacity_MJ_per_m3_K": 1.17, "heat_carriers": {"median_free_path_nm": 42, "median_speed_km_per_s": 1.9, "median_lifetime_ps": 20, "percent_of_heat_capacity_that_carries_half_the_heat": 2.3}, "frequency_below_which_heat_is_carried_cm-1": {"50%": 43, "90%": 89}, "percent_of_heat_by_frequency_cm-1": {"0 to 20": 20, "20 to 40": 26, "40 to 60": 24, "60 to 80": 17, "80 to 100": 8, "100 to 120": 4, "over 120": 2}, "percent_of_heat_by_branch": {"1": 37, "2": 18, "3": 15, "4": 6, "5": 4, "6": 3, "7 to 24": 17}, "modes_that_carry_the_most_heat": [{"branch": 1, "at": "q = (1/15, 1/11, 1/7)", "equivalent_wavevectors": 8, "frequency_cm-1": 16, "speed_km_per_s": 1.9, "lifetime_ps": 300, "percent_of_heat": 3.0}, {"branch": 1, "at": "q = (1/15, 0, 0)", "equivalent_wavevectors": 2, "frequency_cm-1": 9, "speed_km_per_s": 1.9, "lifetime_ps": 740, "percent_of_heat": 2.5}, {"branch": 2, "at": "q = (0, 1/11, 0)", "equivalent_wavevectors": 2, "frequency_cm-1": 9, "speed_km_per_s": 1.9, "lifetime_ps": 790, "percent_of_heat": 2.4}, {"branch": 1, "at": "q = (0, 1/11, 0)", "equivalent_wavevectors": 2, "frequency_cm-1": 9, "speed_km_per_s": 1.9, "lifetime_ps": 700, "percent_of_heat": 2.1}, {"branch": 2, "at": "q = (1/15, 0, 1/7)", "equivalent_wavevectors": 4, "frequency_cm-1": 13, "speed_km_per_s": 1.9, "lifetime_ps": 380, "percent_of_heat": 2.1}, {"branch": 1, "at": "q = (1/15, 0, 1/7)", "equivalent_wavevectors": 4, "frequency_cm-1": 13, "speed_km_per_s": 1.8, "lifetime_ps": 360, "percent_of_heat": 2.0}, {"branch": 1, "at": "q = (0, 0, 1/7)", "equivalent_wavevectors": 2, "frequency_cm-1": 10, "speed_km_per_s": 1.9, "lifetime_ps": 510, "percent_of_heat": 1.9}, {"branch": 3, "at": "q = (0, 1/11, 1/7)", "equivalent_wavevectors": 4, "frequency_cm-1": 26, "speed_km_per_s": 3.8, "lifetime_ps": 71, "percent_of_heat": 1.7}], "heat_capacity_weighted_anharmonic_linewidth_percent_of_frequency": 1.8, "cubic_forces_at_classical_thermal_displacements_percent_of_harmonic": 20, "four_phonon_percent_of_heat_carrying_phonons_scattering": 8, "tunnelling_percent_of_conductivity": 3}, "ground_state": {"method": "r²SCAN+rVV10", "program": "dft", "energy_above_hull_meV_per_atom": 5, "magnetic_order": "none"}, "notes_on_the_results": {"notes": ["The conductivity would be 10% higher without four-phonon scattering, and 1% lower in the relaxation-time approximation.", "Our own correction for the longest sound waves, which phono3py's mesh samples poorly, gives 9% of the conductivity.", "The grains' walls are taken to scatter every phonon. The conductivity in grains includes 0.14 W/(m K) of tunnelling, which was calculated again with the walls' scattering added to the modes' widths. The values by axis within one grain include tunnelling.", "By the fitted force constants, the lowest optical mode at Γ is 57 cm⁻¹, moving the atoms mostly along a, with 71% of its kinetic energy on Ba (48% on Ba2 and 23% on Ba1) and 24% on Se; and the lowest mode of the waves that double the cell, at q = (0, 0, 1/2), is 33 cm⁻¹, moving the atoms mostly along b, with 66% of its kinetic energy on Ba (57% on Ba2) and 33% on Se. Under 40 cm⁻¹ the fit can be off by tens of cm⁻¹, and can hide a weak instability. A mode can be low because its atoms are heavy, so these shares needn't show which atom is held most loosely.", "A separate calculation of its harmonic spectrum, by frozen waves, found no imaginary mode at its own wavevectors."]}, "run_times": {"this_property": ["Drawing of randomly displaced supercells: 1 s on 4 vCPUs (AMD EPYC).", "r²SCAN+rVV10 single point, 114 runs: from 5 s (32 atoms, 2×2×2 k-mesh) to 29 s (40 atoms, 8 k-points) on 16 vCPUs, summing to 18 min.", "r²SCAN+rVV10 single point, 30 runs (24 atoms): from 11 s to 22 s (both of those: 2×2×2 k-mesh) on 4 vCPUs (AMD EPYC), summing to 8.3 min.", "r²SCAN DFPT permittivity and Born charges with their ground state (8 atoms, 48 k-points, further k-points of its own for the field's response): 20 s on 16 vCPUs (AMD EPYC).", "phono3py and FourPhonon, phonon Boltzmann transport with three-phonon scattering and randomly sampled four-phonon processes, after a fit of force constants to given forces (8 atoms, 1,155 three-phonon q-points): 2.4 min on 16 vCPUs (AMD EPYC).", "Together these used 6.2 vCPU-hours."]}}